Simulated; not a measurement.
{"series": "Quadrupole couplings: added H atoms in amorphous InGaZnO₄", "what_changes": "its density, by the room that its melt was given", "about": "These values are gathered from the members' own records, and the series may have further members that aren't given here. A pair of members is compared in the methods that have both. The methods disagree on it if two put it in opposite orders, each by more than any stated margin, and it's otherwise too close to tell if one is within that margin. Signs are counted likewise. A percentage is null where the mean size is within the margin. Agreement between methods doesn't show that they're right.", "quantities": [{"quantity": "the mean over a film of the size of ²H's C_Q at a hydroxyl's H at charge +1, in MHz", "methods_and_checks": ["Plane-wave PAW DFT in VASP 6.6.1, with the potentials In_d, Ga_d_GW, Zn, O and H, at 450 eV, in a periodic amorphous cell of about 72 metal atoms, made self-consistent at the one k-point (¼, ¼, ¼). Each run begins with a rough one in PBEsol, which in a charged cell gives a BRMIX warning, as it starts from neutral atoms. Every run is a single point at a structure that r²SCAN relaxed in our DFT code, in a cell that a learned potential had quenched. A defect's structure is a minimum from a search about one site. It needn't be the lowest there, nor its charge the stable one. The cell has one defect for about 100 O, and a uniform background cancels any charge. Its O are matched to the perfect film's by the least movement, which also names any vacant site, and a distance from the defect is from the nearest of that site and its H. r²SCAN and LAK are meta-GGAs, and HSE06 is a screened hybrid. A quadrupole coupling, as NMR sees it, is C_Q = eQV_zz/h, where V_zz is the largest principal value in size of the electric field gradient at the nucleus, with the atoms at rest and no spin. η is that tensor's asymmetry, from 0 to 1, and near 1 the sign of C_Q means little. Q is 2.85783 for ²H, −25.58 for ¹⁷O, 772 for ¹¹⁵In, 107 for ⁷¹Ga and 122 for ⁶⁷Zn, in mb (Pyykkö, Mol. Phys. 116, 1328, 2018), the last good to 8%. The cores are frozen, so their polarisation is left out. The atoms described are any H, any hydroxyl's O, the nearest metal to any H on metal and, where electrons are trapped, the nearby metal or pair of metals whose spheres gain most s electrons in r²SCAN. Beside an H, those must also match the metals that hold the electrons in our DFT code. If that leaves no O or no metal, the most changed one is added, which is that within 4 Å whose 1s level the defect moves most, up or down. In, Ga and Zn count as bonded to O within 2.65, 2.35 and 2.5 Å, and to H within 2.45, 2.2 and 2.25, and H to O within 1.3. Against PySCF's r²SCAN with all electrons in 11 small molecules, the gradients at In, Ga and Zn were on average 10 to 12% too small with the usual potentials, and 2 to 4% with semicore ones, which free the next s and p shells. With either they were about 4% too small at O, and 3% too large at H. In four cells of amorphous InGaZnO₄, semicore potentials raised In's by 10%, Ga's by 9% and Zn's by 4%. No value here is corrected for that. In five defects' cells with the usual potentials, a cutoff of 600 eV or four k-points moved an element's in r²SCAN by under 1% on average. No larger cell was tried, and no second code has repeated a film. Against seven measured couplings of Zn, Ga and O in crystalline oxides and hydroxides, r²SCAN's median miss was 20%, which misses our bar of 15%, LAK's 20% and HSE06's 18%. r²SCAN's were 20 to 26% too small at three Ga, 43% at the one Zn, and up to 17% too large at three O. With semicore potentials, which we tried afterwards, its median miss was 18%. We found none at In or H, or in a film. Sites with no such form, which can be most of them, give no value. Two sites that lead to one form count once, and a quantity is over those that have it in all its methods. The methods share their atoms, so they can agree on a difference that is only the sample's scatter."], "members": [{"note": "Over 66 values, with a standard error of about 0.005. In 13, the form lies over another that a wider search found at its site. In 21, the form leaves a lasting rearrangement of the film. In 1, the form relaxes to another structure in HSE06.", "r²SCAN": 0.24, "LAK": 0.238, "HSE06": 0.241}, {"note": "Over 37 values, with a standard error of about 0.008. In 11, the form leaves a lasting rearrangement of the film. In 1, the form relaxes to another structure in HSE06. In 5, the form lies over another that a wider search found at its site.", "r²SCAN": 0.253, "LAK": 0.252, "HSE06": 0.254}, {"note": "Over 36 values, with a standard error of about 0.005. In 9, the form leaves a lasting rearrangement of the film. In 7, the form lies over another that a wider search found at its site. In 1, the form relaxes to another structure in HSE06.", "r²SCAN": 0.265, "LAK": 0.265, "HSE06": 0.266}, {"note": "Over 33 values, with a standard error of about 0.009. In 12, the form leaves a lasting rearrangement of the film. In 4, the form lies over another that a wider search found at its site. In 1, the form relaxes to another structure in HSE06.", "r²SCAN": 0.255, "LAK": 0.254, "HSE06": 0.256}], "agreement": {"margin": 0.012, "all methods": {"on_each_member's_sign": {"agree": 4, "disagree": 0}, "on_each_pair's_order": {"agree": 3, "disagree": 0, "too_close_to_tell": 3}}, "LAK against r²SCAN": {"on_each_member's_sign": {"agree": 4, "disagree": 0}, "on_each_pair's_order": {"agree": 3, "disagree": 0, "too_close_to_tell": 3}, "mean_difference": -0.001, "mean_absolute_difference_as_percent_of_the_mean_size": 0.4, "mean_absolute_difference_in_changes_between_members_as_percent_of_their_mean_size": 7.8}, "HSE06 against r²SCAN": {"on_each_member's_sign": {"agree": 4, "disagree": 0}, "on_each_pair's_order": {"agree": 3, "disagree": 0, "too_close_to_tell": 3}, "mean_difference": 0.001, "mean_absolute_difference_as_percent_of_the_mean_size": 0.4, "mean_absolute_difference_in_changes_between_members_as_percent_of_their_mean_size": 0.0}}}, {"quantity": "the mean over a film of the size of ²H's C_Q at a hydroxyl's H at charge −1 (with two electrons trapped on metals), in MHz", "methods_and_checks": ["Plane-wave PAW DFT in VASP 6.6.1, with the potentials In_d, Ga_d_GW, Zn, O and H, at 450 eV, in a periodic amorphous cell of about 72 metal atoms, made self-consistent at the one k-point (¼, ¼, ¼). Each run begins with a rough one in PBEsol, which in a charged cell gives a BRMIX warning, as it starts from neutral atoms. Every run is a single point at a structure that r²SCAN relaxed in our DFT code, in a cell that a learned potential had quenched. A defect's structure is a minimum from a search about one site. It needn't be the lowest there, nor its charge the stable one. The cell has one defect for about 100 O, and a uniform background cancels any charge. Its O are matched to the perfect film's by the least movement, which also names any vacant site, and a distance from the defect is from the nearest of that site and its H. r²SCAN and LAK are meta-GGAs, and HSE06 is a screened hybrid. A quadrupole coupling, as NMR sees it, is C_Q = eQV_zz/h, where V_zz is the largest principal value in size of the electric field gradient at the nucleus, with the atoms at rest and no spin. η is that tensor's asymmetry, from 0 to 1, and near 1 the sign of C_Q means little. Q is 2.85783 for ²H, −25.58 for ¹⁷O, 772 for ¹¹⁵In, 107 for ⁷¹Ga and 122 for ⁶⁷Zn, in mb (Pyykkö, Mol. Phys. 116, 1328, 2018), the last good to 8%. The cores are frozen, so their polarisation is left out. The atoms described are any H, any hydroxyl's O, the nearest metal to any H on metal and, where electrons are trapped, the nearby metal or pair of metals whose spheres gain most s electrons in r²SCAN. Beside an H, those must also match the metals that hold the electrons in our DFT code. If that leaves no O or no metal, the most changed one is added, which is that within 4 Å whose 1s level the defect moves most, up or down. In, Ga and Zn count as bonded to O within 2.65, 2.35 and 2.5 Å, and to H within 2.45, 2.2 and 2.25, and H to O within 1.3. Against PySCF's r²SCAN with all electrons in 11 small molecules, the gradients at In, Ga and Zn were on average 10 to 12% too small with the usual potentials, and 2 to 4% with semicore ones, which free the next s and p shells. With either they were about 4% too small at O, and 3% too large at H. In four cells of amorphous InGaZnO₄, semicore potentials raised In's by 10%, Ga's by 9% and Zn's by 4%. No value here is corrected for that. In five defects' cells with the usual potentials, a cutoff of 600 eV or four k-points moved an element's in r²SCAN by under 1% on average. No larger cell was tried, and no second code has repeated a film. Against seven measured couplings of Zn, Ga and O in crystalline oxides and hydroxides, r²SCAN's median miss was 20%, which misses our bar of 15%, LAK's 20% and HSE06's 18%. r²SCAN's were 20 to 26% too small at three Ga, 43% at the one Zn, and up to 17% too large at three O. With semicore potentials, which we tried afterwards, its median miss was 18%. We found none at In or H, or in a film. Sites with no such form, which can be most of them, give no value. Two sites that lead to one form count once, and a quantity is over those that have it in all its methods. The methods share their atoms, so they can agree on a difference that is only the sample's scatter."], "members": [{"note": "Over 64 values, with a standard error of about 0.005. In 30, the form is shallow in r²SCAN, and may ionise in a larger cell. In 41, the form leaves a lasting rearrangement of the film. In 15, the form lies over another that a wider search found at its site. In 64, the form is of a sort that in HSE06 is almost never as stable as charge +1, except in Ga-rich films with no In. In 4, the form relaxes to another structure in HSE06.", "r²SCAN": 0.242, "LAK": 0.241, "HSE06": 0.243}, {"note": "Over 32 values, with a standard error of about 0.008. In 10, the form is shallow in r²SCAN, and may ionise in a larger cell. In 21, the form leaves a lasting rearrangement of the film. In 32, the form is of a sort that in HSE06 is almost never as stable as charge +1, except in Ga-rich films with no In. In 2, the form relaxes to another structure in HSE06. In 4, the form lies over another that a wider search found at its site.", "r²SCAN": 0.248, "LAK": 0.247, "HSE06": 0.249}, {"note": "Over 34 values, with a standard error of about 0.007. In 8, the form is shallow in r²SCAN, and may ionise in a larger cell. In 23, the form leaves a lasting rearrangement of the film. In 4, the form lies over another that a wider search found at its site. In 34, the form is of a sort that in HSE06 is almost never as stable as charge +1, except in Ga-rich films with no In. In 2, the form relaxes to another structure in HSE06.", "r²SCAN": 0.266, "LAK": 0.265, "HSE06": 0.267}, {"note": "Over 34 values, with a standard error of about 0.008. In 15, the form leaves a lasting rearrangement of the film. In 34, the form is of a sort that in HSE06 is almost never as stable as charge +1, except in Ga-rich films with no In. In 13, the form is shallow in r²SCAN, and may ionise in a larger cell. In 6, the form lies over another that a wider search found at its site. In 1, the form relaxes to another structure in HSE06.", "r²SCAN": 0.257, "LAK": 0.257, "HSE06": 0.258}], "agreement": {"margin": 0.012, "all methods": {"on_each_member's_sign": {"agree": 4, "disagree": 0}, "on_each_pair's_order": {"agree": 3, "disagree": 0, "too_close_to_tell": 3}}, "LAK against r²SCAN": {"on_each_member's_sign": {"agree": 4, "disagree": 0}, "on_each_pair's_order": {"agree": 3, "disagree": 0, "too_close_to_tell": 3}, "mean_difference": -0.00075, "mean_absolute_difference_as_percent_of_the_mean_size": 0.3}, "HSE06 against r²SCAN": {"on_each_member's_sign": {"agree": 4, "disagree": 0}, "on_each_pair's_order": {"agree": 3, "disagree": 0, "too_close_to_tell": 3}, "mean_difference": 0.001, "mean_absolute_difference_as_percent_of_the_mean_size": 0.4, "mean_absolute_difference_in_changes_between_members_as_percent_of_their_mean_size": 0.0}}}, {"quantity": "the mean over a film of the size of ²H's C_Q at an H on metal at charge −1, in MHz", "methods_and_checks": ["Plane-wave PAW DFT in VASP 6.6.1, with the potentials In_d, Ga_d_GW, Zn, O and H, at 450 eV, in a periodic amorphous cell of about 72 metal atoms, made self-consistent at the one k-point (¼, ¼, ¼). Each run begins with a rough one in PBEsol, which in a charged cell gives a BRMIX warning, as it starts from neutral atoms. Every run is a single point at a structure that r²SCAN relaxed in our DFT code, in a cell that a learned potential had quenched. A defect's structure is a minimum from a search about one site. It needn't be the lowest there, nor its charge the stable one. The cell has one defect for about 100 O, and a uniform background cancels any charge. Its O are matched to the perfect film's by the least movement, which also names any vacant site, and a distance from the defect is from the nearest of that site and its H. r²SCAN and LAK are meta-GGAs, and HSE06 is a screened hybrid. A quadrupole coupling, as NMR sees it, is C_Q = eQV_zz/h, where V_zz is the largest principal value in size of the electric field gradient at the nucleus, with the atoms at rest and no spin. η is that tensor's asymmetry, from 0 to 1, and near 1 the sign of C_Q means little. Q is 2.85783 for ²H, −25.58 for ¹⁷O, 772 for ¹¹⁵In, 107 for ⁷¹Ga and 122 for ⁶⁷Zn, in mb (Pyykkö, Mol. Phys. 116, 1328, 2018), the last good to 8%. The cores are frozen, so their polarisation is left out. The atoms described are any H, any hydroxyl's O, the nearest metal to any H on metal and, where electrons are trapped, the nearby metal or pair of metals whose spheres gain most s electrons in r²SCAN. Beside an H, those must also match the metals that hold the electrons in our DFT code. If that leaves no O or no metal, the most changed one is added, which is that within 4 Å whose 1s level the defect moves most, up or down. In, Ga and Zn count as bonded to O within 2.65, 2.35 and 2.5 Å, and to H within 2.45, 2.2 and 2.25, and H to O within 1.3. Against PySCF's r²SCAN with all electrons in 11 small molecules, the gradients at In, Ga and Zn were on average 10 to 12% too small with the usual potentials, and 2 to 4% with semicore ones, which free the next s and p shells. With either they were about 4% too small at O, and 3% too large at H. In four cells of amorphous InGaZnO₄, semicore potentials raised In's by 10%, Ga's by 9% and Zn's by 4%. No value here is corrected for that. In five defects' cells with the usual potentials, a cutoff of 600 eV or four k-points moved an element's in r²SCAN by under 1% on average. No larger cell was tried, and no second code has repeated a film. Against seven measured couplings of Zn, Ga and O in crystalline oxides and hydroxides, r²SCAN's median miss was 20%, which misses our bar of 15%, LAK's 20% and HSE06's 18%. r²SCAN's were 20 to 26% too small at three Ga, 43% at the one Zn, and up to 17% too large at three O. With semicore potentials, which we tried afterwards, its median miss was 18%. We found none at In or H, or in a film. Sites with no such form, which can be most of them, give no value. Two sites that lead to one form count once, and a quantity is over those that have it in all its methods. The methods share their atoms, so they can agree on a difference that is only the sample's scatter."], "members": [{"note": "Over 66 values, with a standard error of about 0.002. In 5, the form lies over another that a wider search found at its site. In 66, the form is of a sort that usually isn't the lowest at this charge. In 22, the form leaves a lasting rearrangement of the film. In 3, the form relaxes to another structure in HSE06."}, {"note": "Over 32 values, with a standard error of about 0.003. In 32, the form is of a sort that usually isn't the lowest at this charge. In 8, the form leaves a lasting rearrangement of the film. In 1, the form lies over another that a wider search found at its site.", "LAK": 0.06}, {"note": "Over 32 values, with a standard error of about 0.003. In 9, the form leaves a lasting rearrangement of the film. In 32, the form is of a sort that usually isn't the lowest at this charge. In 1, the form relaxes to another structure in HSE06."}, {"note": "Over 32 values, with a standard error of about 0.003. In 32, the form is of a sort that usually isn't the lowest at this charge. In 9, the form leaves a lasting rearrangement of the film. In 1, the form lies over another that a wider search found at its site. In 2, the form relaxes to another structure in HSE06."}]}, {"quantity": "the mean over a film of the size of ¹¹⁵In's C_Q at a metal with a share of the trapped electrons at charge −1 (with two electrons trapped on metals), in MHz", "methods_and_checks": ["Plane-wave PAW DFT in VASP 6.6.1, with the potentials In_d, Ga_d_GW, Zn, O and H, at 450 eV, in a periodic amorphous cell of about 72 metal atoms, made self-consistent at the one k-point (¼, ¼, ¼). Each run begins with a rough one in PBEsol, which in a charged cell gives a BRMIX warning, as it starts from neutral atoms. Every run is a single point at a structure that r²SCAN relaxed in our DFT code, in a cell that a learned potential had quenched. A defect's structure is a minimum from a search about one site. It needn't be the lowest there, nor its charge the stable one. The cell has one defect for about 100 O, and a uniform background cancels any charge. Its O are matched to the perfect film's by the least movement, which also names any vacant site, and a distance from the defect is from the nearest of that site and its H. r²SCAN and LAK are meta-GGAs, and HSE06 is a screened hybrid. A quadrupole coupling, as NMR sees it, is C_Q = eQV_zz/h, where V_zz is the largest principal value in size of the electric field gradient at the nucleus, with the atoms at rest and no spin. η is that tensor's asymmetry, from 0 to 1, and near 1 the sign of C_Q means little. Q is 2.85783 for ²H, −25.58 for ¹⁷O, 772 for ¹¹⁵In, 107 for ⁷¹Ga and 122 for ⁶⁷Zn, in mb (Pyykkö, Mol. Phys. 116, 1328, 2018), the last good to 8%. The cores are frozen, so their polarisation is left out. The atoms described are any H, any hydroxyl's O, the nearest metal to any H on metal and, where electrons are trapped, the nearby metal or pair of metals whose spheres gain most s electrons in r²SCAN. Beside an H, those must also match the metals that hold the electrons in our DFT code. If that leaves no O or no metal, the most changed one is added, which is that within 4 Å whose 1s level the defect moves most, up or down. In, Ga and Zn count as bonded to O within 2.65, 2.35 and 2.5 Å, and to H within 2.45, 2.2 and 2.25, and H to O within 1.3. Against PySCF's r²SCAN with all electrons in 11 small molecules, the gradients at In, Ga and Zn were on average 10 to 12% too small with the usual potentials, and 2 to 4% with semicore ones, which free the next s and p shells. With either they were about 4% too small at O, and 3% too large at H. In four cells of amorphous InGaZnO₄, semicore potentials raised In's by 10%, Ga's by 9% and Zn's by 4%. No value here is corrected for that. In five defects' cells with the usual potentials, a cutoff of 600 eV or four k-points moved an element's in r²SCAN by under 1% on average. No larger cell was tried, and no second code has repeated a film. Against seven measured couplings of Zn, Ga and O in crystalline oxides and hydroxides, r²SCAN's median miss was 20%, which misses our bar of 15%, LAK's 20% and HSE06's 18%. r²SCAN's were 20 to 26% too small at three Ga, 43% at the one Zn, and up to 17% too large at three O. With semicore potentials, which we tried afterwards, its median miss was 18%. We found none at In or H, or in a film. Sites with no such form, which can be most of them, give no value. Two sites that lead to one form count once, and a quantity is over those that have it in all its methods. The methods share their atoms, so they can agree on a difference that is only the sample's scatter."], "members": [{"note": "Over 68 values, with a standard error of about 10. In 32, the form is shallow in r²SCAN, and may ionise in a larger cell. In 48, the form leaves a lasting rearrangement of the film. In 15, the form lies over another that a wider search found at its site. In 68, the form is of a sort that in HSE06 is almost never as stable as charge +1, except in Ga-rich films with no In. In 6, the form relaxes to another structure in HSE06.", "r²SCAN": 269.0, "LAK": 277.0, "HSE06": 287.0}, {"note": "Over 38 values, with a standard error of about 16. In 9, the form is shallow in r²SCAN, and may ionise in a larger cell. In 27, the form leaves a lasting rearrangement of the film. In 38, the form is of a sort that in HSE06 is almost never as stable as charge +1, except in Ga-rich films with no In. In 4, the form relaxes to another structure in HSE06. In 4, the form lies over another that a wider search found at its site.", "r²SCAN": 267.0, "LAK": 274.0, "HSE06": 284.0}, {"note": "Over 37 values, with a standard error of about 15. In 9, the form is shallow in r²SCAN, and may ionise in a larger cell. In 23, the form leaves a lasting rearrangement of the film. In 4, the form lies over another that a wider search found at its site. In 37, the form is of a sort that in HSE06 is almost never as stable as charge +1, except in Ga-rich films with no In. In 3, the form relaxes to another structure in HSE06.", "r²SCAN": 304.0, "LAK": 308.0, "HSE06": 322.0}, {"note": "Over 33 values, with a standard error of about 15. In 14, the form leaves a lasting rearrangement of the film. In 33, the form is of a sort that in HSE06 is almost never as stable as charge +1, except in Ga-rich films with no In. In 13, the form is shallow in r²SCAN, and may ionise in a larger cell. In 4, the form lies over another that a wider search found at its site.", "r²SCAN": 312.0, "LAK": 312.0, "HSE06": 330.0}], "agreement": {"margin": 23.0, "all methods": {"on_each_member's_sign": {"agree": 4, "disagree": 0}, "on_each_pair's_order": {"agree": 4, "disagree": 0, "too_close_to_tell": 2}}, "LAK against r²SCAN": {"on_each_member's_sign": {"agree": 4, "disagree": 0}, "on_each_pair's_order": {"agree": 4, "disagree": 0, "too_close_to_tell": 2}, "mean_absolute_difference_as_percent_of_the_mean_size": 1.6, "mean_absolute_difference_in_changes_between_members_as_percent_of_their_mean_size": 15.9}, "HSE06 against r²SCAN": {"on_each_member's_sign": {"agree": 4, "disagree": 0}, "on_each_pair's_order": {"agree": 4, "disagree": 0, "too_close_to_tell": 2}, "mean_difference": 17.8, "mean_absolute_difference_as_percent_of_the_mean_size": 6.2, "mean_absolute_difference_in_changes_between_members_as_percent_of_their_mean_size": 1.8}}}, {"quantity": "the mean over a film of the size of ¹¹⁵In's C_Q at the most changed metal within 4 Å at charge +1, in MHz", "methods_and_checks": ["Plane-wave PAW DFT in VASP 6.6.1, with the potentials In_d, Ga_d_GW, Zn, O and H, at 450 eV, in a periodic amorphous cell of about 72 metal atoms, made self-consistent at the one k-point (¼, ¼, ¼). Each run begins with a rough one in PBEsol, which in a charged cell gives a BRMIX warning, as it starts from neutral atoms. Every run is a single point at a structure that r²SCAN relaxed in our DFT code, in a cell that a learned potential had quenched. A defect's structure is a minimum from a search about one site. It needn't be the lowest there, nor its charge the stable one. The cell has one defect for about 100 O, and a uniform background cancels any charge. Its O are matched to the perfect film's by the least movement, which also names any vacant site, and a distance from the defect is from the nearest of that site and its H. r²SCAN and LAK are meta-GGAs, and HSE06 is a screened hybrid. A quadrupole coupling, as NMR sees it, is C_Q = eQV_zz/h, where V_zz is the largest principal value in size of the electric field gradient at the nucleus, with the atoms at rest and no spin. η is that tensor's asymmetry, from 0 to 1, and near 1 the sign of C_Q means little. Q is 2.85783 for ²H, −25.58 for ¹⁷O, 772 for ¹¹⁵In, 107 for ⁷¹Ga and 122 for ⁶⁷Zn, in mb (Pyykkö, Mol. Phys. 116, 1328, 2018), the last good to 8%. The cores are frozen, so their polarisation is left out. The atoms described are any H, any hydroxyl's O, the nearest metal to any H on metal and, where electrons are trapped, the nearby metal or pair of metals whose spheres gain most s electrons in r²SCAN. Beside an H, those must also match the metals that hold the electrons in our DFT code. If that leaves no O or no metal, the most changed one is added, which is that within 4 Å whose 1s level the defect moves most, up or down. In, Ga and Zn count as bonded to O within 2.65, 2.35 and 2.5 Å, and to H within 2.45, 2.2 and 2.25, and H to O within 1.3. Against PySCF's r²SCAN with all electrons in 11 small molecules, the gradients at In, Ga and Zn were on average 10 to 12% too small with the usual potentials, and 2 to 4% with semicore ones, which free the next s and p shells. With either they were about 4% too small at O, and 3% too large at H. In four cells of amorphous InGaZnO₄, semicore potentials raised In's by 10%, Ga's by 9% and Zn's by 4%. No value here is corrected for that. In five defects' cells with the usual potentials, a cutoff of 600 eV or four k-points moved an element's in r²SCAN by under 1% on average. No larger cell was tried, and no second code has repeated a film. Against seven measured couplings of Zn, Ga and O in crystalline oxides and hydroxides, r²SCAN's median miss was 20%, which misses our bar of 15%, LAK's 20% and HSE06's 18%. r²SCAN's were 20 to 26% too small at three Ga, 43% at the one Zn, and up to 17% too large at three O. With semicore potentials, which we tried afterwards, its median miss was 18%. We found none at In or H, or in a film. Sites with no such form, which can be most of them, give no value. Two sites that lead to one form count once, and a quantity is over those that have it in all its methods. The methods share their atoms, so they can agree on a difference that is only the sample's scatter."], "members": [{"note": "Over 13 values, with a standard error of about 21. In 4, the form leaves a lasting rearrangement of the film. In 1, the form lies over another that a wider search found at its site.", "r²SCAN": 226.0, "LAK": 224.0, "HSE06": 239.0}, {"note": "Over 12 values, with a standard error of about 14. In 5, the form leaves a lasting rearrangement of the film. In 1, the form lies over another that a wider search found at its site.", "r²SCAN": 249.0, "LAK": 246.0, "HSE06": 263.0}, {"note": "Over 7 values, with a standard error of about 23. In 4, the form leaves a lasting rearrangement of the film. In 2, the form lies over another that a wider search found at its site.", "r²SCAN": 246.0, "LAK": 243.0, "HSE06": 261.0}, {"note": "Over 11 values, with a standard error of about 18. In 3, the form leaves a lasting rearrangement of the film. In 2, the form lies over another that a wider search found at its site.", "r²SCAN": 274.0, "LAK": 271.0, "HSE06": 290.0}], "agreement": {"margin": 33.0, "all methods": {"on_each_member's_sign": {"agree": 4, "disagree": 0}, "on_each_pair's_order": {"agree": 1, "disagree": 0, "too_close_to_tell": 5}}, "LAK against r²SCAN": {"on_each_member's_sign": {"agree": 4, "disagree": 0}, "on_each_pair's_order": {"agree": 1, "disagree": 0, "too_close_to_tell": 5}, "mean_difference": -2.75, "mean_absolute_difference_as_percent_of_the_mean_size": 1.1, "mean_absolute_difference_in_changes_between_members_as_percent_of_their_mean_size": null}, "HSE06 against r²SCAN": {"on_each_member's_sign": {"agree": 4, "disagree": 0}, "on_each_pair's_order": {"agree": 1, "disagree": 0, "too_close_to_tell": 5}, "mean_difference": 14.5, "mean_absolute_difference_as_percent_of_the_mean_size": 5.8, "mean_absolute_difference_in_changes_between_members_as_percent_of_their_mean_size": null}}}, {"quantity": "the mean over a film of the size of ¹¹⁵In's C_Q at the nearest metal to an H on metal at charge −1, in MHz", "methods_and_checks": ["Plane-wave PAW DFT in VASP 6.6.1, with the potentials In_d, Ga_d_GW, Zn, O and H, at 450 eV, in a periodic amorphous cell of about 72 metal atoms, made self-consistent at the one k-point (¼, ¼, ¼). Each run begins with a rough one in PBEsol, which in a charged cell gives a BRMIX warning, as it starts from neutral atoms. Every run is a single point at a structure that r²SCAN relaxed in our DFT code, in a cell that a learned potential had quenched. A defect's structure is a minimum from a search about one site. It needn't be the lowest there, nor its charge the stable one. The cell has one defect for about 100 O, and a uniform background cancels any charge. Its O are matched to the perfect film's by the least movement, which also names any vacant site, and a distance from the defect is from the nearest of that site and its H. r²SCAN and LAK are meta-GGAs, and HSE06 is a screened hybrid. A quadrupole coupling, as NMR sees it, is C_Q = eQV_zz/h, where V_zz is the largest principal value in size of the electric field gradient at the nucleus, with the atoms at rest and no spin. η is that tensor's asymmetry, from 0 to 1, and near 1 the sign of C_Q means little. Q is 2.85783 for ²H, −25.58 for ¹⁷O, 772 for ¹¹⁵In, 107 for ⁷¹Ga and 122 for ⁶⁷Zn, in mb (Pyykkö, Mol. Phys. 116, 1328, 2018), the last good to 8%. The cores are frozen, so their polarisation is left out. The atoms described are any H, any hydroxyl's O, the nearest metal to any H on metal and, where electrons are trapped, the nearby metal or pair of metals whose spheres gain most s electrons in r²SCAN. Beside an H, those must also match the metals that hold the electrons in our DFT code. If that leaves no O or no metal, the most changed one is added, which is that within 4 Å whose 1s level the defect moves most, up or down. In, Ga and Zn count as bonded to O within 2.65, 2.35 and 2.5 Å, and to H within 2.45, 2.2 and 2.25, and H to O within 1.3. Against PySCF's r²SCAN with all electrons in 11 small molecules, the gradients at In, Ga and Zn were on average 10 to 12% too small with the usual potentials, and 2 to 4% with semicore ones, which free the next s and p shells. With either they were about 4% too small at O, and 3% too large at H. In four cells of amorphous InGaZnO₄, semicore potentials raised In's by 10%, Ga's by 9% and Zn's by 4%. No value here is corrected for that. In five defects' cells with the usual potentials, a cutoff of 600 eV or four k-points moved an element's in r²SCAN by under 1% on average. No larger cell was tried, and no second code has repeated a film. Against seven measured couplings of Zn, Ga and O in crystalline oxides and hydroxides, r²SCAN's median miss was 20%, which misses our bar of 15%, LAK's 20% and HSE06's 18%. r²SCAN's were 20 to 26% too small at three Ga, 43% at the one Zn, and up to 17% too large at three O. With semicore potentials, which we tried afterwards, its median miss was 18%. We found none at In or H, or in a film. Sites with no such form, which can be most of them, give no value. Two sites that lead to one form count once, and a quantity is over those that have it in all its methods. The methods share their atoms, so they can agree on a difference that is only the sample's scatter."], "members": [{"note": "Over 17 values, with a standard error of about 22. In 1, the form lies over another that a wider search found at its site. In 17, the form is of a sort that usually isn't the lowest at this charge. In 8, the form leaves a lasting rearrangement of the film."}, {"note": "Over 9 values, with a standard error of about 53. In 9, the form is of a sort that usually isn't the lowest at this charge. In 2, the form leaves a lasting rearrangement of the film."}, {"note": "Over 10 values, with a standard error of about 29. In 10, the form is of a sort that usually isn't the lowest at this charge. In 3, the form leaves a lasting rearrangement of the film."}, {"note": "Over 10 values, with a standard error of about 46. In 10, the form is of a sort that usually isn't the lowest at this charge. In 2, the form leaves a lasting rearrangement of the film. In 1, the form relaxes to another structure in HSE06."}]}, {"quantity": "the mean over a film of the size of ¹⁷O's C_Q at a hydroxyl's O at charge +1, in MHz", "methods_and_checks": ["Plane-wave PAW DFT in VASP 6.6.1, with the potentials In_d, Ga_d_GW, Zn, O and H, at 450 eV, in a periodic amorphous cell of about 72 metal atoms, made self-consistent at the one k-point (¼, ¼, ¼). Each run begins with a rough one in PBEsol, which in a charged cell gives a BRMIX warning, as it starts from neutral atoms. Every run is a single point at a structure that r²SCAN relaxed in our DFT code, in a cell that a learned potential had quenched. A defect's structure is a minimum from a search about one site. It needn't be the lowest there, nor its charge the stable one. The cell has one defect for about 100 O, and a uniform background cancels any charge. Its O are matched to the perfect film's by the least movement, which also names any vacant site, and a distance from the defect is from the nearest of that site and its H. r²SCAN and LAK are meta-GGAs, and HSE06 is a screened hybrid. A quadrupole coupling, as NMR sees it, is C_Q = eQV_zz/h, where V_zz is the largest principal value in size of the electric field gradient at the nucleus, with the atoms at rest and no spin. η is that tensor's asymmetry, from 0 to 1, and near 1 the sign of C_Q means little. Q is 2.85783 for ²H, −25.58 for ¹⁷O, 772 for ¹¹⁵In, 107 for ⁷¹Ga and 122 for ⁶⁷Zn, in mb (Pyykkö, Mol. Phys. 116, 1328, 2018), the last good to 8%. The cores are frozen, so their polarisation is left out. The atoms described are any H, any hydroxyl's O, the nearest metal to any H on metal and, where electrons are trapped, the nearby metal or pair of metals whose spheres gain most s electrons in r²SCAN. Beside an H, those must also match the metals that hold the electrons in our DFT code. If that leaves no O or no metal, the most changed one is added, which is that within 4 Å whose 1s level the defect moves most, up or down. In, Ga and Zn count as bonded to O within 2.65, 2.35 and 2.5 Å, and to H within 2.45, 2.2 and 2.25, and H to O within 1.3. Against PySCF's r²SCAN with all electrons in 11 small molecules, the gradients at In, Ga and Zn were on average 10 to 12% too small with the usual potentials, and 2 to 4% with semicore ones, which free the next s and p shells. With either they were about 4% too small at O, and 3% too large at H. In four cells of amorphous InGaZnO₄, semicore potentials raised In's by 10%, Ga's by 9% and Zn's by 4%. No value here is corrected for that. In five defects' cells with the usual potentials, a cutoff of 600 eV or four k-points moved an element's in r²SCAN by under 1% on average. No larger cell was tried, and no second code has repeated a film. Against seven measured couplings of Zn, Ga and O in crystalline oxides and hydroxides, r²SCAN's median miss was 20%, which misses our bar of 15%, LAK's 20% and HSE06's 18%. r²SCAN's were 20 to 26% too small at three Ga, 43% at the one Zn, and up to 17% too large at three O. With semicore potentials, which we tried afterwards, its median miss was 18%. We found none at In or H, or in a film. Sites with no such form, which can be most of them, give no value. Two sites that lead to one form count once, and a quantity is over those that have it in all its methods. The methods share their atoms, so they can agree on a difference that is only the sample's scatter."], "members": [{"note": "Over 66 values, with a standard error of about 0.11. In 13, the form lies over another that a wider search found at its site. In 21, the form leaves a lasting rearrangement of the film. In 1, the form relaxes to another structure in HSE06.", "r²SCAN": 5.61, "LAK": 5.79, "HSE06": 5.66}, {"note": "Over 37 values, with a standard error of about 0.15. In 11, the form leaves a lasting rearrangement of the film. In 1, the form relaxes to another structure in HSE06. In 5, the form lies over another that a wider search found at its site.", "r²SCAN": 5.99, "LAK": 6.15, "HSE06": 6.04}, {"note": "Over 36 values, with a standard error of about 0.12. In 9, the form leaves a lasting rearrangement of the film. In 7, the form lies over another that a wider search found at its site. In 1, the form relaxes to another structure in HSE06.", "r²SCAN": 6.32, "LAK": 6.42, "HSE06": 6.38}, {"note": "Over 33 values, with a standard error of about 0.18. In 12, the form leaves a lasting rearrangement of the film. In 4, the form lies over another that a wider search found at its site. In 1, the form relaxes to another structure in HSE06.", "r²SCAN": 5.87, "LAK": 6.01, "HSE06": 5.91}], "agreement": {"margin": 0.26, "all methods": {"on_each_member's_sign": {"agree": 4, "disagree": 0}, "on_each_pair's_order": {"agree": 4, "disagree": 0, "too_close_to_tell": 2}}, "LAK against r²SCAN": {"on_each_member's_sign": {"agree": 4, "disagree": 0}, "on_each_pair's_order": {"agree": 4, "disagree": 0, "too_close_to_tell": 2}, "mean_difference": 0.145, "mean_absolute_difference_as_percent_of_the_mean_size": 2.4, "mean_absolute_difference_in_changes_between_members_as_percent_of_their_mean_size": 11.6}, "HSE06 against r²SCAN": {"on_each_member's_sign": {"agree": 4, "disagree": 0}, "on_each_pair's_order": {"agree": 4, "disagree": 0, "too_close_to_tell": 2}, "mean_difference": 0.05, "mean_absolute_difference_as_percent_of_the_mean_size": 0.8, "mean_absolute_difference_in_changes_between_members_as_percent_of_their_mean_size": 2.7}}}, {"quantity": "the mean over a film of the size of ¹⁷O's C_Q at a hydroxyl's O at charge −1 (with two electrons trapped on metals), in MHz", "methods_and_checks": ["Plane-wave PAW DFT in VASP 6.6.1, with the potentials In_d, Ga_d_GW, Zn, O and H, at 450 eV, in a periodic amorphous cell of about 72 metal atoms, made self-consistent at the one k-point (¼, ¼, ¼). Each run begins with a rough one in PBEsol, which in a charged cell gives a BRMIX warning, as it starts from neutral atoms. Every run is a single point at a structure that r²SCAN relaxed in our DFT code, in a cell that a learned potential had quenched. A defect's structure is a minimum from a search about one site. It needn't be the lowest there, nor its charge the stable one. The cell has one defect for about 100 O, and a uniform background cancels any charge. Its O are matched to the perfect film's by the least movement, which also names any vacant site, and a distance from the defect is from the nearest of that site and its H. r²SCAN and LAK are meta-GGAs, and HSE06 is a screened hybrid. A quadrupole coupling, as NMR sees it, is C_Q = eQV_zz/h, where V_zz is the largest principal value in size of the electric field gradient at the nucleus, with the atoms at rest and no spin. η is that tensor's asymmetry, from 0 to 1, and near 1 the sign of C_Q means little. Q is 2.85783 for ²H, −25.58 for ¹⁷O, 772 for ¹¹⁵In, 107 for ⁷¹Ga and 122 for ⁶⁷Zn, in mb (Pyykkö, Mol. Phys. 116, 1328, 2018), the last good to 8%. The cores are frozen, so their polarisation is left out. The atoms described are any H, any hydroxyl's O, the nearest metal to any H on metal and, where electrons are trapped, the nearby metal or pair of metals whose spheres gain most s electrons in r²SCAN. Beside an H, those must also match the metals that hold the electrons in our DFT code. If that leaves no O or no metal, the most changed one is added, which is that within 4 Å whose 1s level the defect moves most, up or down. In, Ga and Zn count as bonded to O within 2.65, 2.35 and 2.5 Å, and to H within 2.45, 2.2 and 2.25, and H to O within 1.3. Against PySCF's r²SCAN with all electrons in 11 small molecules, the gradients at In, Ga and Zn were on average 10 to 12% too small with the usual potentials, and 2 to 4% with semicore ones, which free the next s and p shells. With either they were about 4% too small at O, and 3% too large at H. In four cells of amorphous InGaZnO₄, semicore potentials raised In's by 10%, Ga's by 9% and Zn's by 4%. No value here is corrected for that. In five defects' cells with the usual potentials, a cutoff of 600 eV or four k-points moved an element's in r²SCAN by under 1% on average. No larger cell was tried, and no second code has repeated a film. Against seven measured couplings of Zn, Ga and O in crystalline oxides and hydroxides, r²SCAN's median miss was 20%, which misses our bar of 15%, LAK's 20% and HSE06's 18%. r²SCAN's were 20 to 26% too small at three Ga, 43% at the one Zn, and up to 17% too large at three O. With semicore potentials, which we tried afterwards, its median miss was 18%. We found none at In or H, or in a film. Sites with no such form, which can be most of them, give no value. Two sites that lead to one form count once, and a quantity is over those that have it in all its methods. The methods share their atoms, so they can agree on a difference that is only the sample's scatter."], "members": [{"note": "Over 64 values, with a standard error of about 0.11. In 30, the form is shallow in r²SCAN, and may ionise in a larger cell. In 41, the form leaves a lasting rearrangement of the film. In 15, the form lies over another that a wider search found at its site. In 64, the form is of a sort that in HSE06 is almost never as stable as charge +1, except in Ga-rich films with no In. In 4, the form relaxes to another structure in HSE06.", "r²SCAN": 5.7, "LAK": 5.85, "HSE06": 5.78}, {"note": "Over 32 values, with a standard error of about 0.15. In 10, the form is shallow in r²SCAN, and may ionise in a larger cell. In 21, the form leaves a lasting rearrangement of the film. In 32, the form is of a sort that in HSE06 is almost never as stable as charge +1, except in Ga-rich films with no In. In 2, the form relaxes to another structure in HSE06. In 4, the form lies over another that a wider search found at its site.", "r²SCAN": 5.86, "LAK": 6.02, "HSE06": 5.93}, {"note": "Over 34 values, with a standard error of about 0.15. In 8, the form is shallow in r²SCAN, and may ionise in a larger cell. In 23, the form leaves a lasting rearrangement of the film. In 4, the form lies over another that a wider search found at its site. In 34, the form is of a sort that in HSE06 is almost never as stable as charge +1, except in Ga-rich films with no In. In 2, the form relaxes to another structure in HSE06.", "r²SCAN": 6.13, "LAK": 6.3, "HSE06": 6.19}, {"note": "Over 34 values, with a standard error of about 0.14. In 15, the form leaves a lasting rearrangement of the film. In 34, the form is of a sort that in HSE06 is almost never as stable as charge +1, except in Ga-rich films with no In. In 13, the form is shallow in r²SCAN, and may ionise in a larger cell. In 6, the form lies over another that a wider search found at its site. In 1, the form relaxes to another structure in HSE06.", "r²SCAN": 6.11, "LAK": 6.25, "HSE06": 6.16}], "agreement": {"margin": 0.22, "all methods": {"on_each_member's_sign": {"agree": 4, "disagree": 0}, "on_each_pair's_order": {"agree": 4, "disagree": 0, "too_close_to_tell": 2}}, "LAK against r²SCAN": {"on_each_member's_sign": {"agree": 4, "disagree": 0}, "on_each_pair's_order": {"agree": 4, "disagree": 0, "too_close_to_tell": 2}, "mean_difference": 0.155, "mean_absolute_difference_as_percent_of_the_mean_size": 2.6, "mean_absolute_difference_in_changes_between_members_as_percent_of_their_mean_size": 6.5}, "HSE06 against r²SCAN": {"on_each_member's_sign": {"agree": 4, "disagree": 0}, "on_each_pair's_order": {"agree": 4, "disagree": 0, "too_close_to_tell": 2}, "mean_difference": 0.065, "mean_absolute_difference_as_percent_of_the_mean_size": 1.1, "mean_absolute_difference_in_changes_between_members_as_percent_of_their_mean_size": 6.5}}}, {"quantity": "the mean over a film of the size of ¹⁷O's C_Q at the most changed O within 4 Å at charge −1, in MHz", "methods_and_checks": ["Plane-wave PAW DFT in VASP 6.6.1, with the potentials In_d, Ga_d_GW, Zn, O and H, at 450 eV, in a periodic amorphous cell of about 72 metal atoms, made self-consistent at the one k-point (¼, ¼, ¼). Each run begins with a rough one in PBEsol, which in a charged cell gives a BRMIX warning, as it starts from neutral atoms. Every run is a single point at a structure that r²SCAN relaxed in our DFT code, in a cell that a learned potential had quenched. A defect's structure is a minimum from a search about one site. It needn't be the lowest there, nor its charge the stable one. The cell has one defect for about 100 O, and a uniform background cancels any charge. Its O are matched to the perfect film's by the least movement, which also names any vacant site, and a distance from the defect is from the nearest of that site and its H. r²SCAN and LAK are meta-GGAs, and HSE06 is a screened hybrid. A quadrupole coupling, as NMR sees it, is C_Q = eQV_zz/h, where V_zz is the largest principal value in size of the electric field gradient at the nucleus, with the atoms at rest and no spin. η is that tensor's asymmetry, from 0 to 1, and near 1 the sign of C_Q means little. Q is 2.85783 for ²H, −25.58 for ¹⁷O, 772 for ¹¹⁵In, 107 for ⁷¹Ga and 122 for ⁶⁷Zn, in mb (Pyykkö, Mol. Phys. 116, 1328, 2018), the last good to 8%. The cores are frozen, so their polarisation is left out. The atoms described are any H, any hydroxyl's O, the nearest metal to any H on metal and, where electrons are trapped, the nearby metal or pair of metals whose spheres gain most s electrons in r²SCAN. Beside an H, those must also match the metals that hold the electrons in our DFT code. If that leaves no O or no metal, the most changed one is added, which is that within 4 Å whose 1s level the defect moves most, up or down. In, Ga and Zn count as bonded to O within 2.65, 2.35 and 2.5 Å, and to H within 2.45, 2.2 and 2.25, and H to O within 1.3. Against PySCF's r²SCAN with all electrons in 11 small molecules, the gradients at In, Ga and Zn were on average 10 to 12% too small with the usual potentials, and 2 to 4% with semicore ones, which free the next s and p shells. With either they were about 4% too small at O, and 3% too large at H. In four cells of amorphous InGaZnO₄, semicore potentials raised In's by 10%, Ga's by 9% and Zn's by 4%. No value here is corrected for that. In five defects' cells with the usual potentials, a cutoff of 600 eV or four k-points moved an element's in r²SCAN by under 1% on average. No larger cell was tried, and no second code has repeated a film. Against seven measured couplings of Zn, Ga and O in crystalline oxides and hydroxides, r²SCAN's median miss was 20%, which misses our bar of 15%, LAK's 20% and HSE06's 18%. r²SCAN's were 20 to 26% too small at three Ga, 43% at the one Zn, and up to 17% too large at three O. With semicore potentials, which we tried afterwards, its median miss was 18%. We found none at In or H, or in a film. Sites with no such form, which can be most of them, give no value. Two sites that lead to one form count once, and a quantity is over those that have it in all its methods. The methods share their atoms, so they can agree on a difference that is only the sample's scatter."], "members": [{"note": "Over 66 values, with a standard error of about 0.16. In 5, the form lies over another that a wider search found at its site. In 66, the form is of a sort that usually isn't the lowest at this charge. In 22, the form leaves a lasting rearrangement of the film. In 3, the form relaxes to another structure in HSE06.", "r²SCAN": 3.62, "LAK": 3.4, "HSE06": 3.77}, {"note": "Over 32 values, with a standard error of about 0.25. In 32, the form is of a sort that usually isn't the lowest at this charge. In 8, the form leaves a lasting rearrangement of the film. In 1, the form lies over another that a wider search found at its site."}, {"note": "Over 32 values, with a standard error of about 0.19. In 9, the form leaves a lasting rearrangement of the film. In 32, the form is of a sort that usually isn't the lowest at this charge. In 1, the form relaxes to another structure in HSE06."}, {"note": "Over 32 values, with a standard error of about 0.20. In 32, the form is of a sort that usually isn't the lowest at this charge. In 9, the form leaves a lasting rearrangement of the film. In 1, the form lies over another that a wider search found at its site. In 2, the form relaxes to another structure in HSE06.", "r²SCAN": 4.13, "LAK": 3.81, "HSE06": 4.31}]}, {"quantity": "the mean over a film of the size of ⁶⁷Zn's C_Q at a metal with a share of the trapped electrons at charge −1 (with two electrons trapped on metals), in MHz", "methods_and_checks": ["Plane-wave PAW DFT in VASP 6.6.1, with the potentials In_d, Ga_d_GW, Zn, O and H, at 450 eV, in a periodic amorphous cell of about 72 metal atoms, made self-consistent at the one k-point (¼, ¼, ¼). Each run begins with a rough one in PBEsol, which in a charged cell gives a BRMIX warning, as it starts from neutral atoms. Every run is a single point at a structure that r²SCAN relaxed in our DFT code, in a cell that a learned potential had quenched. A defect's structure is a minimum from a search about one site. It needn't be the lowest there, nor its charge the stable one. The cell has one defect for about 100 O, and a uniform background cancels any charge. Its O are matched to the perfect film's by the least movement, which also names any vacant site, and a distance from the defect is from the nearest of that site and its H. r²SCAN and LAK are meta-GGAs, and HSE06 is a screened hybrid. A quadrupole coupling, as NMR sees it, is C_Q = eQV_zz/h, where V_zz is the largest principal value in size of the electric field gradient at the nucleus, with the atoms at rest and no spin. η is that tensor's asymmetry, from 0 to 1, and near 1 the sign of C_Q means little. Q is 2.85783 for ²H, −25.58 for ¹⁷O, 772 for ¹¹⁵In, 107 for ⁷¹Ga and 122 for ⁶⁷Zn, in mb (Pyykkö, Mol. Phys. 116, 1328, 2018), the last good to 8%. The cores are frozen, so their polarisation is left out. The atoms described are any H, any hydroxyl's O, the nearest metal to any H on metal and, where electrons are trapped, the nearby metal or pair of metals whose spheres gain most s electrons in r²SCAN. Beside an H, those must also match the metals that hold the electrons in our DFT code. If that leaves no O or no metal, the most changed one is added, which is that within 4 Å whose 1s level the defect moves most, up or down. In, Ga and Zn count as bonded to O within 2.65, 2.35 and 2.5 Å, and to H within 2.45, 2.2 and 2.25, and H to O within 1.3. Against PySCF's r²SCAN with all electrons in 11 small molecules, the gradients at In, Ga and Zn were on average 10 to 12% too small with the usual potentials, and 2 to 4% with semicore ones, which free the next s and p shells. With either they were about 4% too small at O, and 3% too large at H. In four cells of amorphous InGaZnO₄, semicore potentials raised In's by 10%, Ga's by 9% and Zn's by 4%. No value here is corrected for that. In five defects' cells with the usual potentials, a cutoff of 600 eV or four k-points moved an element's in r²SCAN by under 1% on average. No larger cell was tried, and no second code has repeated a film. Against seven measured couplings of Zn, Ga and O in crystalline oxides and hydroxides, r²SCAN's median miss was 20%, which misses our bar of 15%, LAK's 20% and HSE06's 18%. r²SCAN's were 20 to 26% too small at three Ga, 43% at the one Zn, and up to 17% too large at three O. With semicore potentials, which we tried afterwards, its median miss was 18%. We found none at In or H, or in a film. Sites with no such form, which can be most of them, give no value. Two sites that lead to one form count once, and a quantity is over those that have it in all its methods. The methods share their atoms, so they can agree on a difference that is only the sample's scatter."], "members": [{"note": "Over 24 values, with a standard error of about 1.7. In 5, the form lies over another that a wider search found at its site. In 24, the form is of a sort that in HSE06 is almost never as stable as charge +1, except in Ga-rich films with no In. In 10, the form is shallow in r²SCAN, and may ionise in a larger cell. In 13, the form leaves a lasting rearrangement of the film. In 1, the form relaxes to another structure in HSE06.", "r²SCAN": 22.6, "LAK": 23.4, "HSE06": 23.7}, {"note": "Over 8 values, with a standard error of about 1.8. In 6, the form is shallow in r²SCAN, and may ionise in a larger cell. In 8, the form is of a sort that in HSE06 is almost never as stable as charge +1, except in Ga-rich films with no In. In 4, the form leaves a lasting rearrangement of the film.", "r²SCAN": 24.4, "LAK": 25.0, "HSE06": 25.5}, {"note": "Over 5 values, with a standard error of about 5.2. In 1, the form is shallow in r²SCAN, and may ionise in a larger cell. In 4, the form leaves a lasting rearrangement of the film. In 5, the form is of a sort that in HSE06 is almost never as stable as charge +1, except in Ga-rich films with no In.", "r²SCAN": 24.8, "LAK": 25.1, "HSE06": 25.5}, {"note": "Over 8 values, with a standard error of about 3.3. In 4, the form is shallow in r²SCAN, and may ionise in a larger cell. In 4, the form leaves a lasting rearrangement of the film. In 8, the form is of a sort that in HSE06 is almost never as stable as charge +1, except in Ga-rich films with no In. In 3, the form lies over another that a wider search found at its site. In 1, the form relaxes to another structure in HSE06.", "r²SCAN": 27.6, "LAK": 28.1, "HSE06": 28.7}], "agreement": {"margin": 7.3, "all methods": {"on_each_member's_sign": {"agree": 4, "disagree": 0}, "on_each_pair's_order": {"agree": 0, "disagree": 0, "too_close_to_tell": 6}}, "LAK against r²SCAN": {"on_each_member's_sign": {"agree": 4, "disagree": 0}, "on_each_pair's_order": {"agree": 0, "disagree": 0, "too_close_to_tell": 6}, "mean_difference": 0.55, "mean_absolute_difference_as_percent_of_the_mean_size": 2.2, "mean_absolute_difference_in_changes_between_members_as_percent_of_their_mean_size": null}, "HSE06 against r²SCAN": {"on_each_member's_sign": {"agree": 4, "disagree": 0}, "on_each_pair's_order": {"agree": 0, "disagree": 0, "too_close_to_tell": 6}, "mean_difference": 1.0, "mean_absolute_difference_as_percent_of_the_mean_size": 4.0, "mean_absolute_difference_in_changes_between_members_as_percent_of_their_mean_size": null}}}, {"quantity": "the mean over a film of the size of ⁶⁷Zn's C_Q at the most changed metal within 4 Å at charge +1, in MHz", "methods_and_checks": ["Plane-wave PAW DFT in VASP 6.6.1, with the potentials In_d, Ga_d_GW, Zn, O and H, at 450 eV, in a periodic amorphous cell of about 72 metal atoms, made self-consistent at the one k-point (¼, ¼, ¼). Each run begins with a rough one in PBEsol, which in a charged cell gives a BRMIX warning, as it starts from neutral atoms. Every run is a single point at a structure that r²SCAN relaxed in our DFT code, in a cell that a learned potential had quenched. A defect's structure is a minimum from a search about one site. It needn't be the lowest there, nor its charge the stable one. The cell has one defect for about 100 O, and a uniform background cancels any charge. Its O are matched to the perfect film's by the least movement, which also names any vacant site, and a distance from the defect is from the nearest of that site and its H. r²SCAN and LAK are meta-GGAs, and HSE06 is a screened hybrid. A quadrupole coupling, as NMR sees it, is C_Q = eQV_zz/h, where V_zz is the largest principal value in size of the electric field gradient at the nucleus, with the atoms at rest and no spin. η is that tensor's asymmetry, from 0 to 1, and near 1 the sign of C_Q means little. Q is 2.85783 for ²H, −25.58 for ¹⁷O, 772 for ¹¹⁵In, 107 for ⁷¹Ga and 122 for ⁶⁷Zn, in mb (Pyykkö, Mol. Phys. 116, 1328, 2018), the last good to 8%. The cores are frozen, so their polarisation is left out. The atoms described are any H, any hydroxyl's O, the nearest metal to any H on metal and, where electrons are trapped, the nearby metal or pair of metals whose spheres gain most s electrons in r²SCAN. Beside an H, those must also match the metals that hold the electrons in our DFT code. If that leaves no O or no metal, the most changed one is added, which is that within 4 Å whose 1s level the defect moves most, up or down. In, Ga and Zn count as bonded to O within 2.65, 2.35 and 2.5 Å, and to H within 2.45, 2.2 and 2.25, and H to O within 1.3. Against PySCF's r²SCAN with all electrons in 11 small molecules, the gradients at In, Ga and Zn were on average 10 to 12% too small with the usual potentials, and 2 to 4% with semicore ones, which free the next s and p shells. With either they were about 4% too small at O, and 3% too large at H. In four cells of amorphous InGaZnO₄, semicore potentials raised In's by 10%, Ga's by 9% and Zn's by 4%. No value here is corrected for that. In five defects' cells with the usual potentials, a cutoff of 600 eV or four k-points moved an element's in r²SCAN by under 1% on average. No larger cell was tried, and no second code has repeated a film. Against seven measured couplings of Zn, Ga and O in crystalline oxides and hydroxides, r²SCAN's median miss was 20%, which misses our bar of 15%, LAK's 20% and HSE06's 18%. r²SCAN's were 20 to 26% too small at three Ga, 43% at the one Zn, and up to 17% too large at three O. With semicore potentials, which we tried afterwards, its median miss was 18%. We found none at In or H, or in a film. Sites with no such form, which can be most of them, give no value. Two sites that lead to one form count once, and a quantity is over those that have it in all its methods. The methods share their atoms, so they can agree on a difference that is only the sample's scatter."], "members": [{"note": "Over 27 values, with a standard error of about 1.9. In 8, the form lies over another that a wider search found at its site. In 9, the form leaves a lasting rearrangement of the film. In 1, the form relaxes to another structure in HSE06.", "r²SCAN": 24.0, "LAK": 24.3, "HSE06": 24.6}, {"note": "Over 13 values, with a standard error of about 3.2. In 3, the form leaves a lasting rearrangement of the film. In 1, the form relaxes to another structure in HSE06. In 3, the form lies over another that a wider search found at its site.", "r²SCAN": 27.3, "LAK": 27.7, "HSE06": 28.0}, {"note": "Over 16 values, with a standard error of about 2.8. In 3, the form lies over another that a wider search found at its site. In 4, the form leaves a lasting rearrangement of the film.", "r²SCAN": 32.1, "LAK": 32.6, "HSE06": 32.7}, {"note": "Over 12 values, with a standard error of about 4.9. In 4, the form leaves a lasting rearrangement of the film. In 2, the form lies over another that a wider search found at its site. In 1, the form relaxes to another structure in HSE06.", "r²SCAN": 36.2, "LAK": 36.8, "HSE06": 36.9}], "agreement": {"margin": 6.9, "all methods": {"on_each_member's_sign": {"agree": 4, "disagree": 0}, "on_each_pair's_order": {"agree": 3, "disagree": 0, "too_close_to_tell": 3}}, "LAK against r²SCAN": {"on_each_member's_sign": {"agree": 4, "disagree": 0}, "on_each_pair's_order": {"agree": 3, "disagree": 0, "too_close_to_tell": 3}, "mean_difference": 0.45, "mean_absolute_difference_as_percent_of_the_mean_size": 1.5, "mean_absolute_difference_in_changes_between_members_as_percent_of_their_mean_size": 2.4}, "HSE06 against r²SCAN": {"on_each_member's_sign": {"agree": 4, "disagree": 0}, "on_each_pair's_order": {"agree": 3, "disagree": 0, "too_close_to_tell": 3}, "mean_difference": 0.65, "mean_absolute_difference_as_percent_of_the_mean_size": 2.2, "mean_absolute_difference_in_changes_between_members_as_percent_of_their_mean_size": 1.0}}}, {"quantity": "the mean over a film of the size of ⁶⁷Zn's C_Q at the nearest metal to an H on metal at charge −1, in MHz", "methods_and_checks": ["Plane-wave PAW DFT in VASP 6.6.1, with the potentials In_d, Ga_d_GW, Zn, O and H, at 450 eV, in a periodic amorphous cell of about 72 metal atoms, made self-consistent at the one k-point (¼, ¼, ¼). Each run begins with a rough one in PBEsol, which in a charged cell gives a BRMIX warning, as it starts from neutral atoms. Every run is a single point at a structure that r²SCAN relaxed in our DFT code, in a cell that a learned potential had quenched. A defect's structure is a minimum from a search about one site. It needn't be the lowest there, nor its charge the stable one. The cell has one defect for about 100 O, and a uniform background cancels any charge. Its O are matched to the perfect film's by the least movement, which also names any vacant site, and a distance from the defect is from the nearest of that site and its H. r²SCAN and LAK are meta-GGAs, and HSE06 is a screened hybrid. A quadrupole coupling, as NMR sees it, is C_Q = eQV_zz/h, where V_zz is the largest principal value in size of the electric field gradient at the nucleus, with the atoms at rest and no spin. η is that tensor's asymmetry, from 0 to 1, and near 1 the sign of C_Q means little. Q is 2.85783 for ²H, −25.58 for ¹⁷O, 772 for ¹¹⁵In, 107 for ⁷¹Ga and 122 for ⁶⁷Zn, in mb (Pyykkö, Mol. Phys. 116, 1328, 2018), the last good to 8%. The cores are frozen, so their polarisation is left out. The atoms described are any H, any hydroxyl's O, the nearest metal to any H on metal and, where electrons are trapped, the nearby metal or pair of metals whose spheres gain most s electrons in r²SCAN. Beside an H, those must also match the metals that hold the electrons in our DFT code. If that leaves no O or no metal, the most changed one is added, which is that within 4 Å whose 1s level the defect moves most, up or down. In, Ga and Zn count as bonded to O within 2.65, 2.35 and 2.5 Å, and to H within 2.45, 2.2 and 2.25, and H to O within 1.3. Against PySCF's r²SCAN with all electrons in 11 small molecules, the gradients at In, Ga and Zn were on average 10 to 12% too small with the usual potentials, and 2 to 4% with semicore ones, which free the next s and p shells. With either they were about 4% too small at O, and 3% too large at H. In four cells of amorphous InGaZnO₄, semicore potentials raised In's by 10%, Ga's by 9% and Zn's by 4%. No value here is corrected for that. In five defects' cells with the usual potentials, a cutoff of 600 eV or four k-points moved an element's in r²SCAN by under 1% on average. No larger cell was tried, and no second code has repeated a film. Against seven measured couplings of Zn, Ga and O in crystalline oxides and hydroxides, r²SCAN's median miss was 20%, which misses our bar of 15%, LAK's 20% and HSE06's 18%. r²SCAN's were 20 to 26% too small at three Ga, 43% at the one Zn, and up to 17% too large at three O. With semicore potentials, which we tried afterwards, its median miss was 18%. We found none at In or H, or in a film. Sites with no such form, which can be most of them, give no value. Two sites that lead to one form count once, and a quantity is over those that have it in all its methods. The methods share their atoms, so they can agree on a difference that is only the sample's scatter."], "members": [{"note": "Over 31 values, with a standard error of about 1.2. In 31, the form is of a sort that usually isn't the lowest at this charge. In 9, the form leaves a lasting rearrangement of the film. In 2, the form lies over another that a wider search found at its site.", "r²SCAN": 20.0, "LAK": 20.4, "HSE06": 20.6}, {"note": "Over 15 values, with a standard error of about 2.3. In 15, the form is of a sort that usually isn't the lowest at this charge. In 1, the form leaves a lasting rearrangement of the film."}, {"note": "Over 12 values, with a standard error of about 2.6. In 6, the form leaves a lasting rearrangement of the film. In 12, the form is of a sort that usually isn't the lowest at this charge. In 1, the form relaxes to another structure in HSE06."}, {"note": "Over 7 values, with a standard error of about 5.4. In 7, the form is of a sort that usually isn't the lowest at this charge. In 4, the form leaves a lasting rearrangement of the film. In 1, the form lies over another that a wider search found at its site."}]}, {"quantity": "the mean over a film of the size of ⁷¹Ga's C_Q at a metal with a share of the trapped electrons at charge −1 (with two electrons trapped on metals), in MHz", "methods_and_checks": ["Plane-wave PAW DFT in VASP 6.6.1, with the potentials In_d, Ga_d_GW, Zn, O and H, at 450 eV, in a periodic amorphous cell of about 72 metal atoms, made self-consistent at the one k-point (¼, ¼, ¼). Each run begins with a rough one in PBEsol, which in a charged cell gives a BRMIX warning, as it starts from neutral atoms. Every run is a single point at a structure that r²SCAN relaxed in our DFT code, in a cell that a learned potential had quenched. A defect's structure is a minimum from a search about one site. It needn't be the lowest there, nor its charge the stable one. The cell has one defect for about 100 O, and a uniform background cancels any charge. Its O are matched to the perfect film's by the least movement, which also names any vacant site, and a distance from the defect is from the nearest of that site and its H. r²SCAN and LAK are meta-GGAs, and HSE06 is a screened hybrid. A quadrupole coupling, as NMR sees it, is C_Q = eQV_zz/h, where V_zz is the largest principal value in size of the electric field gradient at the nucleus, with the atoms at rest and no spin. η is that tensor's asymmetry, from 0 to 1, and near 1 the sign of C_Q means little. Q is 2.85783 for ²H, −25.58 for ¹⁷O, 772 for ¹¹⁵In, 107 for ⁷¹Ga and 122 for ⁶⁷Zn, in mb (Pyykkö, Mol. Phys. 116, 1328, 2018), the last good to 8%. The cores are frozen, so their polarisation is left out. The atoms described are any H, any hydroxyl's O, the nearest metal to any H on metal and, where electrons are trapped, the nearby metal or pair of metals whose spheres gain most s electrons in r²SCAN. Beside an H, those must also match the metals that hold the electrons in our DFT code. If that leaves no O or no metal, the most changed one is added, which is that within 4 Å whose 1s level the defect moves most, up or down. In, Ga and Zn count as bonded to O within 2.65, 2.35 and 2.5 Å, and to H within 2.45, 2.2 and 2.25, and H to O within 1.3. Against PySCF's r²SCAN with all electrons in 11 small molecules, the gradients at In, Ga and Zn were on average 10 to 12% too small with the usual potentials, and 2 to 4% with semicore ones, which free the next s and p shells. With either they were about 4% too small at O, and 3% too large at H. In four cells of amorphous InGaZnO₄, semicore potentials raised In's by 10%, Ga's by 9% and Zn's by 4%. No value here is corrected for that. In five defects' cells with the usual potentials, a cutoff of 600 eV or four k-points moved an element's in r²SCAN by under 1% on average. No larger cell was tried, and no second code has repeated a film. Against seven measured couplings of Zn, Ga and O in crystalline oxides and hydroxides, r²SCAN's median miss was 20%, which misses our bar of 15%, LAK's 20% and HSE06's 18%. r²SCAN's were 20 to 26% too small at three Ga, 43% at the one Zn, and up to 17% too large at three O. With semicore potentials, which we tried afterwards, its median miss was 18%. We found none at In or H, or in a film. Sites with no such form, which can be most of them, give no value. Two sites that lead to one form count once, and a quantity is over those that have it in all its methods. The methods share their atoms, so they can agree on a difference that is only the sample's scatter."], "members": [{"note": "Over 18 values, with a standard error of about 1.6. In 5, the form lies over another that a wider search found at its site. In 18, the form is of a sort that in HSE06 is almost never as stable as charge +1, except in Ga-rich films with no In. In 9, the form leaves a lasting rearrangement of the film. In 5, the form is shallow in r²SCAN, and may ionise in a larger cell.", "r²SCAN": 19.6, "LAK": 20.8, "HSE06": 20.6}, {"note": "Over 7 values, with a standard error of about 6.0. In 1, the form is shallow in r²SCAN, and may ionise in a larger cell. In 7, the form is of a sort that in HSE06 is almost never as stable as charge +1, except in Ga-rich films with no In. In 4, the form leaves a lasting rearrangement of the film. In 1, the form lies over another that a wider search found at its site.", "r²SCAN": 29.9, "LAK": 30.6, "HSE06": 31.0}, {"note": "Over 11 values, with a standard error of about 2.5. In 9, the form leaves a lasting rearrangement of the film. In 11, the form is of a sort that in HSE06 is almost never as stable as charge +1, except in Ga-rich films with no In.", "LAK": 23.1, "HSE06": 23.3}, {"note": "Over 6 values, with a standard error of about 1.4. In 5, the form leaves a lasting rearrangement of the film. In 6, the form is of a sort that in HSE06 is almost never as stable as charge +1, except in Ga-rich films with no In. In 1, the form relaxes to another structure in HSE06. In 2, the form is shallow in r²SCAN, and may ionise in a larger cell. In 1, the form lies over another that a wider search found at its site.", "r²SCAN": 20.3, "LAK": 20.8, "HSE06": 21.3}]}, {"quantity": "the mean over a film of the size of ⁷¹Ga's C_Q at the most changed metal within 4 Å at charge +1, in MHz", "methods_and_checks": ["Plane-wave PAW DFT in VASP 6.6.1, with the potentials In_d, Ga_d_GW, Zn, O and H, at 450 eV, in a periodic amorphous cell of about 72 metal atoms, made self-consistent at the one k-point (¼, ¼, ¼). Each run begins with a rough one in PBEsol, which in a charged cell gives a BRMIX warning, as it starts from neutral atoms. Every run is a single point at a structure that r²SCAN relaxed in our DFT code, in a cell that a learned potential had quenched. A defect's structure is a minimum from a search about one site. It needn't be the lowest there, nor its charge the stable one. The cell has one defect for about 100 O, and a uniform background cancels any charge. Its O are matched to the perfect film's by the least movement, which also names any vacant site, and a distance from the defect is from the nearest of that site and its H. r²SCAN and LAK are meta-GGAs, and HSE06 is a screened hybrid. A quadrupole coupling, as NMR sees it, is C_Q = eQV_zz/h, where V_zz is the largest principal value in size of the electric field gradient at the nucleus, with the atoms at rest and no spin. η is that tensor's asymmetry, from 0 to 1, and near 1 the sign of C_Q means little. Q is 2.85783 for ²H, −25.58 for ¹⁷O, 772 for ¹¹⁵In, 107 for ⁷¹Ga and 122 for ⁶⁷Zn, in mb (Pyykkö, Mol. Phys. 116, 1328, 2018), the last good to 8%. The cores are frozen, so their polarisation is left out. The atoms described are any H, any hydroxyl's O, the nearest metal to any H on metal and, where electrons are trapped, the nearby metal or pair of metals whose spheres gain most s electrons in r²SCAN. Beside an H, those must also match the metals that hold the electrons in our DFT code. If that leaves no O or no metal, the most changed one is added, which is that within 4 Å whose 1s level the defect moves most, up or down. In, Ga and Zn count as bonded to O within 2.65, 2.35 and 2.5 Å, and to H within 2.45, 2.2 and 2.25, and H to O within 1.3. Against PySCF's r²SCAN with all electrons in 11 small molecules, the gradients at In, Ga and Zn were on average 10 to 12% too small with the usual potentials, and 2 to 4% with semicore ones, which free the next s and p shells. With either they were about 4% too small at O, and 3% too large at H. In four cells of amorphous InGaZnO₄, semicore potentials raised In's by 10%, Ga's by 9% and Zn's by 4%. No value here is corrected for that. In five defects' cells with the usual potentials, a cutoff of 600 eV or four k-points moved an element's in r²SCAN by under 1% on average. No larger cell was tried, and no second code has repeated a film. Against seven measured couplings of Zn, Ga and O in crystalline oxides and hydroxides, r²SCAN's median miss was 20%, which misses our bar of 15%, LAK's 20% and HSE06's 18%. r²SCAN's were 20 to 26% too small at three Ga, 43% at the one Zn, and up to 17% too large at three O. With semicore potentials, which we tried afterwards, its median miss was 18%. We found none at In or H, or in a film. Sites with no such form, which can be most of them, give no value. Two sites that lead to one form count once, and a quantity is over those that have it in all its methods. The methods share their atoms, so they can agree on a difference that is only the sample's scatter."], "members": [{"note": "Over 26 values, with a standard error of about 1.0. In 8, the form leaves a lasting rearrangement of the film. In 4, the form lies over another that a wider search found at its site.", "r²SCAN": 17.2, "LAK": 17.3, "HSE06": 17.9}, {"note": "Over 12 values, with a standard error of about 1.5. In 3, the form leaves a lasting rearrangement of the film. In 1, the form lies over another that a wider search found at its site.", "r²SCAN": 18.5, "LAK": 18.5, "HSE06": 19.1}, {"note": "Over 13 values, with a standard error of about 1.7. In 1, the form leaves a lasting rearrangement of the film. In 2, the form lies over another that a wider search found at its site. In 1, the form relaxes to another structure in HSE06.", "r²SCAN": 15.8, "LAK": 15.9, "HSE06": 16.4}, {"note": "Over 10 values, with a standard error of about 1.4. In 5, the form leaves a lasting rearrangement of the film.", "r²SCAN": 20.3, "LAK": 20.4, "HSE06": 21.2}], "agreement": {"margin": 2.4, "all methods": {"on_each_member's_sign": {"agree": 4, "disagree": 0}, "on_each_pair's_order": {"agree": 3, "disagree": 0, "too_close_to_tell": 3}}, "LAK against r²SCAN": {"on_each_member's_sign": {"agree": 4, "disagree": 0}, "on_each_pair's_order": {"agree": 3, "disagree": 0, "too_close_to_tell": 3}, "mean_difference": 0.075, "mean_absolute_difference_as_percent_of_the_mean_size": 0.4, "mean_absolute_difference_in_changes_between_members_as_percent_of_their_mean_size": 2.0}, "HSE06 against r²SCAN": {"on_each_member's_sign": {"agree": 4, "disagree": 0}, "on_each_pair's_order": {"agree": 3, "disagree": 0, "too_close_to_tell": 3}, "mean_difference": 0.7, "mean_absolute_difference_as_percent_of_the_mean_size": 3.9, "mean_absolute_difference_in_changes_between_members_as_percent_of_their_mean_size": 6.8}}}, {"quantity": "the mean over a film of the size of ⁷¹Ga's C_Q at the nearest metal to an H on metal at charge −1, in MHz", "methods_and_checks": ["Plane-wave PAW DFT in VASP 6.6.1, with the potentials In_d, Ga_d_GW, Zn, O and H, at 450 eV, in a periodic amorphous cell of about 72 metal atoms, made self-consistent at the one k-point (¼, ¼, ¼). Each run begins with a rough one in PBEsol, which in a charged cell gives a BRMIX warning, as it starts from neutral atoms. Every run is a single point at a structure that r²SCAN relaxed in our DFT code, in a cell that a learned potential had quenched. A defect's structure is a minimum from a search about one site. It needn't be the lowest there, nor its charge the stable one. The cell has one defect for about 100 O, and a uniform background cancels any charge. Its O are matched to the perfect film's by the least movement, which also names any vacant site, and a distance from the defect is from the nearest of that site and its H. r²SCAN and LAK are meta-GGAs, and HSE06 is a screened hybrid. A quadrupole coupling, as NMR sees it, is C_Q = eQV_zz/h, where V_zz is the largest principal value in size of the electric field gradient at the nucleus, with the atoms at rest and no spin. η is that tensor's asymmetry, from 0 to 1, and near 1 the sign of C_Q means little. Q is 2.85783 for ²H, −25.58 for ¹⁷O, 772 for ¹¹⁵In, 107 for ⁷¹Ga and 122 for ⁶⁷Zn, in mb (Pyykkö, Mol. Phys. 116, 1328, 2018), the last good to 8%. The cores are frozen, so their polarisation is left out. The atoms described are any H, any hydroxyl's O, the nearest metal to any H on metal and, where electrons are trapped, the nearby metal or pair of metals whose spheres gain most s electrons in r²SCAN. Beside an H, those must also match the metals that hold the electrons in our DFT code. If that leaves no O or no metal, the most changed one is added, which is that within 4 Å whose 1s level the defect moves most, up or down. In, Ga and Zn count as bonded to O within 2.65, 2.35 and 2.5 Å, and to H within 2.45, 2.2 and 2.25, and H to O within 1.3. Against PySCF's r²SCAN with all electrons in 11 small molecules, the gradients at In, Ga and Zn were on average 10 to 12% too small with the usual potentials, and 2 to 4% with semicore ones, which free the next s and p shells. With either they were about 4% too small at O, and 3% too large at H. In four cells of amorphous InGaZnO₄, semicore potentials raised In's by 10%, Ga's by 9% and Zn's by 4%. No value here is corrected for that. In five defects' cells with the usual potentials, a cutoff of 600 eV or four k-points moved an element's in r²SCAN by under 1% on average. No larger cell was tried, and no second code has repeated a film. Against seven measured couplings of Zn, Ga and O in crystalline oxides and hydroxides, r²SCAN's median miss was 20%, which misses our bar of 15%, LAK's 20% and HSE06's 18%. r²SCAN's were 20 to 26% too small at three Ga, 43% at the one Zn, and up to 17% too large at three O. With semicore potentials, which we tried afterwards, its median miss was 18%. We found none at In or H, or in a film. Sites with no such form, which can be most of them, give no value. Two sites that lead to one form count once, and a quantity is over those that have it in all its methods. The methods share their atoms, so they can agree on a difference that is only the sample's scatter."], "members": [{"note": "Over 18 values, with a standard error of about 2.2. In 18, the form is of a sort that usually isn't the lowest at this charge. In 3, the form relaxes to another structure in HSE06. In 5, the form leaves a lasting rearrangement of the film. In 2, the form lies over another that a wider search found at its site.", "r²SCAN": 19.4, "LAK": 19.4, "HSE06": 19.9}, {"note": "Over 8 values, with a standard error of about 3.4. In 5, the form leaves a lasting rearrangement of the film. In 8, the form is of a sort that usually isn't the lowest at this charge. In 1, the form lies over another that a wider search found at its site.", "r²SCAN": 22.6, "LAK": 22.6, "HSE06": 23.2}, {"note": "Over 10 values, with a standard error of about 3.9. In 10, the form is of a sort that usually isn't the lowest at this charge.", "r²SCAN": 25.6, "LAK": 25.7, "HSE06": 26.4}, {"note": "Over 15 values, with a standard error of about 2.1. In 15, the form is of a sort that usually isn't the lowest at this charge. In 3, the form leaves a lasting rearrangement of the film. In 1, the form relaxes to another structure in HSE06.", "r²SCAN": 25.6, "LAK": 25.5, "HSE06": 26.4}], "agreement": {"margin": 5.5, "all methods": {"on_each_member's_sign": {"agree": 4, "disagree": 0}, "on_each_pair's_order": {"agree": 2, "disagree": 0, "too_close_to_tell": 4}}, "LAK against r²SCAN": {"on_each_member's_sign": {"agree": 4, "disagree": 0}, "on_each_pair's_order": {"agree": 2, "disagree": 0, "too_close_to_tell": 4}, "mean_difference": 0.0, "mean_absolute_difference_as_percent_of_the_mean_size": 0.2, "mean_absolute_difference_in_changes_between_members_as_percent_of_their_mean_size": null}, "HSE06 against r²SCAN": {"on_each_member's_sign": {"agree": 4, "disagree": 0}, "on_each_pair's_order": {"agree": 2, "disagree": 0, "too_close_to_tell": 4}, "mean_difference": 0.675, "mean_absolute_difference_as_percent_of_the_mean_size": 2.9, "mean_absolute_difference_in_changes_between_members_as_percent_of_their_mean_size": null}}}]}